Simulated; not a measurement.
{"formula": "V3Cr2Fe", "space_group": "P4/mmm", "property": "magnetic ground state among collinear orders", "method": {"name": "r²SCAN", "program": "dft", "known_error": "On metals of V to Ni other than oxides and halides in our tests, it told rightly whether a magnet has a net moment or is an antiferromagnet in 82 of 96, made strong magnets' net moments 14% too large on average, and gave moments to 13 of 22 that have no magnetic order. Its competing phases and elements may have used any of our builds. Put on one zero, their energies agreed within 0.13 meV per atom in nine of ten, but about one magnetic run in fifty ended in another state."}, "notes": ["The moments are spins alone, and a site's is that within a sphere whose radius is about 0.4 of its atom's shortest bond.", "A label such as V1 counts that element's sites, in the structure's order.", "Moments that are too large can reverse the polarisation's sign, as they do in iron.", "In our tests r²SCAN made most magnetic metals' net moments too large, a few by over half. A weak moment can be several times too large, and even a large one may not be real."], "caution": "Some of these results are doubtful; see the notes after them.", "structure": {"cell": {"a": 2.948, "c": 8.744}, "sites": [["V", "1a", 0, 0, 0], ["V", "2g", 0, 0, 0.3338], ["Cr", "2h", 0.5, 0.5, 0.1693], ["Fe", "1d", 0.5, 0.5, 0.5]], "relaxed_in": "r²SCAN", "starting_structure": "a calculated one from the Alexandria database"}, "values": {"magnetic_order": "ferrimagnetic", "kind_of_order_is_decided_in_this_method": true, "net_moment_μB_per_formula_unit": 1.1, "magnetisation_T": 0.17, "site_moments_μB": {"V1": -1.19, "V2": -1.32, "Cr": 1.67, "Fe": 2.21}, "spin_polarisation_at_fermi_level_percent": -47, "list_of_orders": [{"order": "the ground state's order (spins opposed in all of the Cr–V2 pairs at 2.53 Å, all of the Fe–V2 pairs at 2.54 Å, none of the Fe–Fe pairs at 2.95 Å and none of the Cr–Cr pairs at 2.95 Å)", "energy_meV_per_magnetic_atom": 0}, {"order": "Cr opposed to Fe (spins opposed in none of the Cr–V2 pairs at 2.53 Å, all of the Fe–V2 pairs at 2.54 Å, none of the Fe–Fe pairs at 2.95 Å and none of the Cr–Cr pairs at 2.95 Å) (0.5 μB on V and 0.7 μB on Cr)", "energy_meV_per_magnetic_atom": 77}, {"order": "spins opposed in half of the Fe–Fe pairs at 2.95 Å and 2/5 of the Cr–Cr pairs at 2.95 Å (no moment on V, 0.3 μB on Cr and 1.3 μB on Fe)", "energy_meV_per_magnetic_atom": 93}]}, "ground_state": {"method": "r²SCAN", "program": "dft", "energy_above_hull_meV_per_atom": 0}, "notes_on_the_results": {"notes": ["By their coarse meshes of k-points, the list's energies can be several meV off.", "The polarisation is averaged over about 0.1 eV, and is negative since it favours the minority spin.", "Spins are opposed in all of the Cr–V2 pairs at 2.53 Å and in all of the Fe–V2 pairs at 2.54 Å.", "This is the lowest state found from 43 collinear starts. The list's distances and energies, per V or Cr or Fe atom, are from rougher runs with fewer k-points, on the structure relaxed from parallel spins. Some spins of a parallel start turned over by themselves, so there is no relaxed parallel state to compare with. The list leaves out further states, from +93 up."]}}